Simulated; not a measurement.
{"formula": "CoInGa2", "space_group": "Cmcm", "property": "relaxed structure and formation energy", "method": {"name": "r²SCAN", "program": "dft", "known_error": "On alloys and other crystals with few anions or none in our tests, it missed measured formation enthalpies by 0.05 eV per atom and volumes by 1.5% on average. Its competing phases and elements may have used any of our builds. Put on one zero, their energies agreed within 0.13 meV per atom in nine of ten, but about one magnetic run in fifty ended in another state."}, "notes": ["A learned potential took the relaxation's first steps, and DFT finished it. No distortion of lower symmetry was looked for, except any that an order of spins or orbitals brings, so the crystal may be unstable against one.", "The hull is built from a list of measured and predicted phases of these elements, in the same method. Most of those were relaxed by a learned potential and then loosely by DFT, which in a few left the potential's cell as it was.", "In our tests the cohesive energies of 22 transition metals missed by 0.4 eV per atom on average, and a compound carries its elements' errors in proportion.", "The states at the Fermi level are averaged over about 0.1 eV.", "Our list of phases has no other structure of this formula, so none was compared.", "r²SCAN puts the magnetic metals Cr, Fe and Co too low in energy beside many of their compounds, so one that has been made can seem unstable, most of all where that element is among its competing phases. In our tests, the formation energies of CoSb, Co₂P, Zr₂Co, HfCo₂, FeGe, FeSi and Cr₃Si lay about 0.1 to 0.2 eV per atom above measured ones, but those of Pt's alloys with Cr or Fe (CrPt₃, FePt, FePt₃ and Fe₃Pt) lay about as far below."], "structure": {"cell": {"a": 3.586, "b": 9.134, "c": 7.802}, "sites": [["Co", "4c", 0, 0.2308, 0.25], ["In", "4c", 0, 0.9488, 0.25], ["Ga", "8f", 0, 0.347, 0.5484]], "relaxed_in": "r²SCAN", "before_relaxation": {"source": "a calculated one from the Alexandria database", "space_group": "Cmcm", "cell": {"a": 3.605, "b": 9.281, "c": 7.901}, "sites": [["Co", "4c", 0, 0.2294, 0.25], ["In", "4c", 0, 0.9476, 0.25], ["Ga", "8f", 0, 0.349, 0.5476]]}}, "values": {"formation_energy_eV_per_atom": -0.056, "energy_above_hull_meV_per_atom": 97, "cohesive_energy_eV_per_atom": 3.26, "band_gap_eV": 0.0, "states_at_fermi_level_per_eV_per_atom": 0.37, "unenhanced_sommerfeld_coefficient_mJ_per_K2_per_mol_of_atoms": 0.86, "density_g_per_cm3": 8.14, "volume_Å3_per_atom": 15.97, "magnetic_order": "none", "dimensions_of_bonding": 3, "is_polar": false, "nearest_neighbours_Å": {"Co–Ga": 2.49, "Co–In": 2.58}, "neighbours": {"Co": "6 Ga (4 at 2.49 and 2 at 2.56 Å) and 3 In (1 at 2.58 and 2 at 2.68 Å)", "In": "3 Co (1 at 2.58 and 2 at 2.68 Å) and 10 Ga (4 at 3.03, 4 at 3.08 and 2 at 3.13 Å)", "Ga": "3 Co (2 at 2.49 and 1 at 2.56 Å), 3 Ga (2 at 2.63 and 1 at 2.90 Å) and 5 In (2 at 3.03, 2 at 3.08 and 1 at 3.13 Å)"}, "shortest_distances_of_other_pairs_Å": {"Co–Co": 3.59, "In–In": 3.59}, "lowest_mixture_of_other_formulas": [{"formula": "CoGa2", "space_group": "P4/mmm", "share_of_atoms": 0.75, "formation_energy_eV_per_atom": -0.204, "structure_is_by_analogy": true}, {"formula": "In", "share_of_atoms": 0.25}], "energy_above_that_mixture_meV_per_atom": 97}, "notes_on_the_results": {"notes": ["The formation energy is relative to ferromagnetic fcc Co (lower in r²SCAN than its usual form), tetragonal In and α-Ga.", "No lower state came from starting with parallel or opposed spins."]}, "run_times": {"relaxation_and_ground_state": ["The learned potential PET-OMat, first guess at the structure, which DFT may not use (8 atoms): 8 s on 4 vCPUs (Intel Xeon).", "r²SCAN single point, 8 runs (8 atoms): from 8 s (240 k-points, spin-polarised, light settings) to 27 s (800 k-points) on 4 vCPUs, summing to 2.1 min.", "r²SCAN single point, 4 runs (16 atoms, spin-polarised, light settings): from 9 s (120 k-points) to 16 s (144 k-points) on 16 vCPUs, summing to 49 s.", "r²SCAN relaxation, 2 runs (8 atoms): 11 s (288 k-points, 8 steps) and 11 s (800 k-points, 4 steps) on 16 vCPUs (AMD EPYC).", "r²SCAN single point with band energies (8 atoms, 432 k-points, bands at 292 k-points): 10 s on 16 vCPUs (AMD EPYC).", "Together these used 30 vCPU-minutes."]}}